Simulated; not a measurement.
{"film": "amorphous InGaZnO₄ of low density (4.75 g/cm³)", "defect": "an oxygen vacancy", "series": "Oxygen vacancies in amorphous InGaZnO₄ of low density (4.75 g/cm³), from site to site", "method": "Plane-wave PAW DFT in our DFT code, at the one k-point (¼, ¼, ¼) and at the film's own fixed lattice. r²SCAN found the structures, with the middle of a smooth cutoff at 330 eV in the searches and then at 540 eV. HSE06, DD-PBE0 and HISS are single points at those structures, at 510 eV. DD-PBE0 has 1/ε∞ = 0.337 of exact exchange, by the film's calculated ε∞, and HISS is a double range-separated hybrid. An even number of electrons was relaxed without spin, and then tested for a lower magnetic state in r²SCAN, but in the hybrids only at saddles with a narrow gap. \"HSE06, relaxed\" is no single point, but has each structure converged again in HSE06. At each charge DFT relaxed starting structures about the site, and for a full shell that stayed there a learned potential proposed more. The lowest form at the site was taken, which needn't be the lowest in the cell. Where hops were searched, it then settled, step by step, into any lower minimum that it reaches with its electrons kept, either over less than 0.2 eV or, if that minimum is no hop away, by a way no higher than its lowest hop. Values are for the settled form unless they say otherwise. A vacancy lies at that O site of the perfect film which is left over when all O are matched to those by the least movement, so it can move while trapped electrons stay on some of the same metals. An ionised one often settles at another site, and its main level then includes that move. Annealing, which wasn't done, would let an ionised one find lower sites and the glass close up further about it, and so raise its levels. A formation energy has the Fermi level at the conduction edge, counts O from ½O₂ and H from ½H₂ at rest, and has Kumagai and Oba's correction for a charge's images. A level (q/q′) is the Fermi level at which those charges tie. Levels are counted from the same method's conduction edge in the perfect cell, with its atoms at rest, so a negative one is in the gap and a positive one in the band. That edge is at Γ, from a 2×2×2 mesh. Electrons that spread over more than a quarter of the atoms are the band's, and give no value. Atoms' shares and charges, lengths and harmonic wavenumbers are r²SCAN's. A free energy adds the ideal gas and three modes for each atom that comes or goes, and no other change in the film's vibrations or edges. To see whether the glass itself had relaxed, each full shell's form was undone, with any missing O put back in the best of up to 25 holes. A form one hop away wasn't, and may include such a gain. It's the end of one of the lowest few hops, and others may end lower. In, Ga and Zn count as bonded to O within 2.65, 2.35 and 2.5 Å, and to H within 2.45, 2.2 and 2.25. A bond to O is broken or made if it passes that by 0.15 Å on both sides. Coordinates are in Å from the O, the vacant site, the H or the middle of two H.", "film's_making": "The film is modelled by 8 cubic, periodic and stoichiometric cells of 168 atoms, with no surface and no hydrogen of their own. A learned potential cooled each from a melt, at 10 K/ps from 1,900 to 700 K, in a swollen box that it then released, which left it less dense, with wider voids. r²SCAN relaxed the cells to zero pressure, though a cube keeps a shear stress of about 1 GPa, and aged them: it put a vacancy (neutral, and +2) or a proton at each O, or a hydride beside each metal atom, relaxed, undid that and relaxed again, and kept any form that was over 0.04 eV lower with no O–O or metal–metal bond. A wider search can still find lower ones. A sputtered or ALD film isn't made so, and its structure may differ.", "known_errors": "At 34 sites r²SCAN's search was repeated with twice the effort and another seed. Of their 60 forms, 49 kept their energy within 0.05 eV. Seven came out lower, by up to 0.4 eV (about 30% of r²SCAN's gap), and four higher, by up to 0.75. Forms in five compositions were relaxed again in cells eight times as large, in r²SCAN at the lower cutoff and with no new search. Some bare vacancies then gave their electrons to the band, and fell by 0.4 to 1.5 eV (30% of r²SCAN's gap or more), so the small cell can hold forms that a film wouldn't. They were all three neutral ones whose filled level lay within 0.3 eV of the conduction edge, three of 13 from there to 0.7, and seven of nine at +1 within 0.6, but none of 13 deeper forms. With electrons kept at the defect, 39 levels moved by 0.05 eV (root mean square; 4% of that gap), and 81 formation energies by 0.06, but 20 others, in which more than five atoms move over 0.5 Å, by 0.18 (15%). At the same structures, 16 r²SCAN levels differed in VASP by 0.04 eV, and 40 formation energies by 0.07 (root mean squares; 3 and 5% of the gap). From each method's conduction edge, 29 levels lay on average 0.57 eV higher in r²SCAN than in the RPA with G₀W₀'s edge, and 0.40 higher in HSE06 (19 and 14% of G₀W₀'s gap). DD-PBE0's and HISS's differed from the RPA's by 2 and 5% of it (root mean squares), though their gaps are 17% wider. Where the ionised vacancy barely stays at its site, how far it settles depends on the search. ", "lab_check": "We found no measured thermodynamic level or formation energy of this defect in an amorphous film, so those and their trends with composition are unchecked. In crystalline ZnO, each method makes the vacancy deep, with no stable +1 charge, as is observed. Its filled level's depth there was 32% (1.0 eV) less than its absorption peak's energy in HSE06, which misses our bar of 0.8 eV, and 9 to 11% less in DD-PBE0 and HISS. With no bar set, 53 neutral vacancies' filled levels in amorphous InGaZnO₄ were compared with the mean optical depths of states in two sorts of transistor, which were put down to vacancies only by comparison with DFT. On average HSE06's were 17 and 31% too shallow, DD-PBE0's 36 and 13% too deep, and HISS's within 15%. HSE06's gap of amorphous InGaZnO₄ is 21% under measured ones, and DD-PBE0's and HISS's are 8 to 9% over.", "cell": {"atoms": "In24 Ga24 Zn24 O96", "side_Å": 13.84, "film's_density_g/cm³": 4.75}, "site": "cell 6, site 102 (In2GaZn), an O that was chosen at random, apart from its cell's others", "that_O_in_the_perfect_film": {"its_metals_(and_how_many_O_each_has)": "Ga at 1.88 Å (4 O), Zn at 2.01 Å (5 O), In at 2.26 Å (6 O), In at 2.45 Å (5 O)", "Bader_charge_e": -1.31, "electron's_potential_energy_over_the_mean_at_O_eV": -0.12, "atoms_within_3.5_Å_xyz": "O 0.00 0.00 0.00; Ga 1.53 0.79 -0.76; Zn -0.83 1.23 1.36; In -1.63 -1.22 -0.99; In 0.04 -1.60 1.85; O -1.65 2.29 -0.21; O 0.63 0.34 2.78; O -1.43 -2.51 0.65; O 2.28 -0.43 -1.93; O 2.08 -1.75 1.46; O 3.00 0.83 0.40; O -0.41 -1.73 -2.64; O 1.60 2.47 -1.52; Ga -1.76 2.00 -1.99; O -2.42 0.27 -2.30"}, "cell's_gap_eV": {"r²SCAN": 1.45, "HSE06": 2.57, "DD-PBE0": 4.1, "HISS": 3.4, "HSE06, relaxed": 2.64}, "calculated_static_permittivity_in_the_correction": 8.0, "charges": [{"charge": "+2", "starting_structures": "28, of which 8 went to another place or bonding", "has_settled_at_another_O_site": {"its_metals_(and_how_many_O_each_has)": "Ga at 1.80 Å (4 O), Zn at 2.06 Å (5 O), In at 2.10 Å (5 O)", "Bader_charge_e": -1.3, "electron's_potential_energy_over_the_mean_at_O_eV": 0.57}, "from_the_chosen_site_Å": 2.83, "film's_change": {"furthest_move": "O by 2.87 Å", "move_over_0.5_Å": "7 O, 2 Zn, 1 Ga and 1 In", "bonds_broken": "3 In–O, 1 Ga–O and 2 Zn–O", "bonds_made": "4 In–O, 3 Ga–O and 1 Zn–O"}, "atoms_within_3.5_Å_xyz": "Ga 0.69 0.19 -1.97; O 0.62 2.01 -1.21; O 0.72 0.71 2.27; In 0.55 2.27 0.88; Zn 1.00 -1.23 1.98; O 2.40 0.09 -0.95; O 0.32 -1.63 -2.01; O -1.30 0.55 -2.43; O 1.54 -2.36 0.49; In -1.49 2.48 -1.72; Ga 2.94 -1.62 -0.50; O -0.67 -1.61 2.92; O -1.20 3.18 0.29; In 0.06 -3.41 -0.74", "formation_energy_eV": {"r²SCAN": 2.87, "HSE06": 2.98, "DD-PBE0": 4.33, "HISS": 3.89, "HSE06, relaxed": 3.03}, "of_which_the_images'_correction_in_r²SCAN_eV": 0.6, "formation_energy_at_the_chosen_site,_before_it_settles_eV": {"r²SCAN": 3.85, "HSE06": 4.06, "DD-PBE0": 5.5, "HISS": 5.17, "HSE06, relaxed": 4.1}}, {"charge": "+1", "starting_structures": "3, of which 3 gave electrons to the conduction band", "no_form": "r²SCAN found none here, and the hybrids weren't tried."}, {"charge": "0", "starting_structures": "33, of which 8 gave electrons to the conduction band", "trapped_electrons": {"of_the_highest_filled_level": "Ga with 3 O has 24% (and gains 0.76 e), Zn with 4 O has 13% (and gains 0.31 e)", "closest_of_those_metals": "Ga–Zn at 2.82 Å, against 3.20 in the perfect film"}, "film's_change": {"furthest_move": "O by 0.39 Å"}, "atoms_within_3.5_Å_xyz": "Zn -0.57 1.21 1.27; Ga 1.54 0.96 -0.59; In 0.01 -1.65 1.96; In -1.90 -1.34 -1.11; O -1.58 2.20 -0.24; O 2.17 -0.40 -1.80; O -1.51 -2.35 0.69; O 0.64 0.28 2.80; O 1.97 -1.68 1.36; O -0.49 -1.76 -2.60; Ga -1.73 2.00 -2.03; O 3.20 0.88 0.40; O -2.17 0.66 2.48; O -2.41 0.27 -2.35; Zn 2.97 -1.81 -0.26", "trapped_electrons'_Kohn–Sham_level_eV": {"r²SCAN": -0.54, "HSE06": -1.04, "DD-PBE0": -2.25, "HISS": -1.43, "HSE06, relaxed": -1.16}, "formation_energy_eV": {"r²SCAN": 4.09, "HSE06": 3.93, "DD-PBE0": 4.1, "HISS": 4.39, "HSE06, relaxed": 3.93}}], "level_(+2/0)_from_the_conduction_edge_eV": {"r²SCAN": 0.61, "HSE06": 0.48, "DD-PBE0": -0.12, "HISS": 0.25, "HSE06, relaxed": 0.45}, "stable_charge_at_the_conduction_edge,_before_any_hop": {"r²SCAN": "+2", "HSE06": "+2", "DD-PBE0": "0", "HISS": "+2", "HSE06, relaxed": "+2"}, "those_methods_agree_on_it": false, "levels_with_every_charge_at_the_chosen_site_eV": {"(+2/0)": {"r²SCAN": 0.12, "HSE06": -0.07, "DD-PBE0": -0.7, "HISS": -0.39, "HSE06, relaxed": -0.09}}, "notes": ["At charge +2, it settled further once its search was pooled with another in this cell.", "At charge 0, r²SCAN's search found a way under 0.2 eV high on which it gives electrons to the conduction band."], "note_on_the_runs": "A run of rough relaxations has up to four, with the time of all and the steps of the longest.", "run_times": ["rough r²SCAN relaxations of a search, in our DFT code, 41 runs (167 to 168 atoms): 63 to 886 s each on 8 vCPUs (AMD EPYC, Intel Xeon).", "relaxations with a learned potential, and not DFT, 2 runs (167 atoms): 6 s each on one shared H100.", "rough r²SCAN relaxations of a search, in our DFT code, 8 runs (167 to 168 atoms): 226 to 1,242 s each on 4 vCPUs (AMD EPYC, AMD EPYC 9755).", "r²SCAN relaxation and single point, in our DFT code, 5 runs (167 to 168 atoms): 200 to 351 s each on 8 vCPUs (AMD EPYC, Intel Xeon).", "single points in HSE06, DD-PBE0, HISS, with the search for lower states, in our DFT code (167 atoms): 58 s on one H100.", "HSE06 relaxation and single point, in our DFT code, 2 runs (167 to 168 atoms): 25 to 29 s each on one H100.", "single points in HSE06, DD-PBE0, HISS, with the search for lower states, in our DFT code, 3 runs (167 to 168 atoms): 48 to 61 s each on one H200.", "HSE06 relaxation and single point, in our DFT code, 2 runs (167 atoms): 24 to 27 s each on one H200.", "the molecule O₂ in each method, in our DFT code (2 atoms): 75 s on one H200.", "r²SCAN force constants by finite differences, in our DFT code (168 atoms): 318 s on 8 vCPUs (AMD EPYC).", "single points in r²SCAN, HSE06, DD-PBE0, HISS, with the search for lower states, in our DFT code (168 atoms): 139 s on one H200.", "single points in HSE06, with the search for lower states, in our DFT code (168 atoms): 41 s on one H200."]}